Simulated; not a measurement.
{"formula": "Hf2MnRu", "space_group": "P4/mmm", "property": "orbital make-up of the electronic states", "method": {"name": "r²SCAN, with Löwdin's projections of the states", "program": "our DFT code", "known_error": "In our tests on 61 crystals, our DFT code and VASP agreed within 0.05 eV on a centre and 1 point on a share nine times in ten, but another choice of orbitals often changes a share by 10 to 60% of itself, and typically moves a centre by 0.1 eV, or by 0.3 for an early metal's d and 0.7 for a metal's p."}, "notes": ["Our DFT code projects the states on free atoms' orbitals, made orthogonal by Löwdin's method, and our own script averages over energy, so counts and shares are approximate.", "A shell's centre is the mean energy of the middle 80% of its filled states, over all its element's atoms, and its marks are the means around their 10% and 90% points. Its count includes its share of the bonds, so a formally empty shell has one too.", "Energies are from the Fermi level, and states are counted down to −12 eV, or −17 for Hf 5d. A shell may have gaps between its marks, so its centre is a mean and needn't be a level. Weight in a distant band can pull a mark far out, and the centre too.", "Densities of states are of both spins, and are converged to about 5%, except beside narrow peaks and in dips. Those at the Fermi level are averaged over about 0.1 eV, so beside a steep edge they take in its tail.", "The rest of the states lies in shells that aren't named, such as most elements' outer s, or in no orbital, as between the atoms. Most metals' empty p shells aren't projected on, so their neighbours' counts and shares take in part of that weight.", "These states are calculated without spin–orbit coupling, which would split Hf 5d.", "The remaining notes are on the crystal's structure and ground state.", "r²SCAN can give a metal moments that are too large, or that the real one lacks, and can choose the wrong order."], "caution": "The crystal's structure or ground state is in some doubt; see the notes after the results.", "values": {"filled_shells": {"Hf 5d": {"electrons_per_atom": 3.0, "centre_eV": -2.47, "lower_mark_eV": -4.3, "upper_mark_eV": -0.5}, "Mn 3d": {"electrons_per_atom": 5.7, "centre_eV": -2.21, "lower_mark_eV": -3.5, "upper_mark_eV": -0.5}, "Ru 4d": {"electrons_per_atom": 7.4, "centre_eV": -2.76, "lower_mark_eV": -4.3, "upper_mark_eV": -1.4}}, "states_at_the_fermi_level_per_eV_per_atom": 0.69, "mean_states_per_eV_per_atom_in_ranges_from_the_fermi_level": {"−1.5 to 0 eV": 0.77, "−0.3 to 0 eV": 0.87, "0 to 0.3 eV": 0.66, "0 to 1.5 eV": 0.74}, "shares_at_the_fermi_level_percent": {"Hf 5d": 36, "Mn 3d": 34, "Ru 4d": 12, "the rest": 18}, "states_at_the_fermi_level_per_eV_per_atom_of_its_element": {"Hf 5d": 0.5, "Mn 3d": 0.94, "Ru 4d": 0.34}}, "structure": {"cell": {"a": 3.208, "c": 6.642}, "sites": [["Hf", "2g", 0, 0, 0.2557], ["Mn", "1c", 0.5, 0.5, 0], ["Ru", "1d", 0.5, 0.5, 0.5]], "relaxed_in": "r²SCAN", "starting_structure": "a calculated one from the Alexandria database"}, "ground_state": {"method": "r²SCAN", "program": "our DFT code", "energy_above_hull_meV_per_atom": 79, "magnetic_order": "ferromagnetic", "kind_of_order_is_decided_in_this_method": false}, "notes_on_the_results": {"notes": ["Within 1.5 eV of the Fermi level the density of states, per eV and atom and averaged over about 0.1 eV, is highest (1.26) at −1.45 eV. Within 1.5 eV of the Fermi level it is lowest (0.46) at −0.95 eV.", "The remaining notes are on the crystal's structure and ground state.", "The magnetic order is undecided, since the lowest states are too close to rank with confidence."]}, "run_times": {"this_property": ["Our DFT code, r²SCAN single point with density of states (4 atoms, 726 k-points, 4,000-point k-mesh for the density of states, spin-polarised): 80 s on 4 vCPUs (AMD EPYC)."]}}